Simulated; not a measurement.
{"formula": "Nb3Ni4Ge4", "space_group": "Immm", "property": "magnetic ground state among collinear orders", "method": {"name": "r²SCAN", "program": "dft", "known_error": "On metals of V to Ni other than oxides and halides in our tests, it told rightly whether a magnet has a net moment or is an antiferromagnet in 82 of 96, made strong magnets' net moments 14% too large on average, and gave moments to 13 of 22 that have no magnetic order. Its competing phases and elements may have used any of our builds. Put on one zero, their energies agreed within 0.13 meV per atom in nine of ten, but about one magnetic run in fifty ended in another state."}, "notes": ["The moments are spins alone, and a site's is that within a sphere whose radius is about 0.4 of its atom's shortest bond.", "A label such as Nb1 counts that element's sites, in the structure's order.", "Moments that are too large can reverse the polarisation's sign, as they do in iron.", "In our tests r²SCAN made most magnetic metals' net moments too large, a few by over half. A weak moment can be several times too large, and even a large one may not be real."], "caution": "Some of these results are doubtful; see the notes after them.", "structure": {"cell": {"a": 3.801, "b": 6.484, "c": 12.505}, "sites": [["Nb", "2a", 0, 0, 0], ["Nb", "4j", 0.5, 0, 0.3808], ["Ni", "8l", 0, 0.3008, 0.3227], ["Ge", "4h", 0, 0.2049, 0.5], ["Ge", "4i", 0, 0, 0.2155]], "relaxed_in": "r²SCAN", "starting_structure": "a calculated one from the Alexandria database"}, "values": {"magnetic_order": "ferromagnetic", "kind_of_order_is_decided_in_this_method": false, "net_moment_μB_per_formula_unit": 1.42, "magnetisation_T": 0.11, "site_moments_μB": {"Nb1": 0.14, "Nb2": 0.19, "Ni": 0.19}, "spin_polarisation_at_fermi_level_percent": -12, "list_of_orders": [{"order": "parallel spins", "energy_meV_per_magnetic_atom": 0}, {"order": "no moments", "energy_meV_per_magnetic_atom": 1.0}]}, "ground_state": {"method": "r²SCAN", "program": "dft", "energy_above_hull_meV_per_atom": 77}, "notes_on_the_results": {"notes": ["By their coarse meshes of k-points, the list's energies can be several meV off.", "The polarisation is averaged over about 0.1 eV, and is negative since it favours the minority spin.", "The magnetic order is undecided, since the lowest states are too close to rank with confidence. One of them has no moments, and the values are for another. DFT often gives a metal weak moments that the real one lacks, so this one's may not be real.", "This is the lowest state found from 28 collinear starts. The list's distances and energies, per Nb or Ni atom, are from rougher runs with fewer k-points, on the structure relaxed from parallel spins. With the two compared states relaxed and with the full k-points, the best other state lies 0.9 meV per Nb or Ni atom higher."]}}